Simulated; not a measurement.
{"material": "amorphous Ta₀.₆Ca₀.₄O₁.₉ on GaN", "family": "amorphous insulators on GaN and silicon carbide", "design": {"channel": "GaN", "host": "Ta", "guest": "Ca", "share": 0.4, "nitrogen": 0}, "what": "one periodic stack of amorphous Ta₀.₆Ca₀.₄O₁.₉ and GaN(0001), with two interfaces", "formula": "Ca15Ga120Ta22H18N120O79", "method": "Quenched from the melt with the learned potential PET-MAD, and partly relaxed in r²SCAN with the channel's inner planes held. The barriers use this stack's line-up, HSE06 edges for the channel, and dielectric-dependent PBE0 edges for the vibrating glass. The channel is two mirrored halves, whose backs are capped with hydrogen and face each other across a gap.", "check_against_measurements": {"summary": "Barriers for holes were compared with 18 photoemission values from three groups, mostly of simple oxides on GaN. A change of insulator within one group's values was 0.63 eV off, against 1.03 eV for predicting no change, but among the metal oxides alone it was hardly better than predicting no change. Barriers for electrons failed the same check (1.6 eV off, no better than no change), and oxynitrides, the interface's own dipole and the other properties are unchecked.", "properties": {"barrier for holes": {"bar": "missed, with an error in a change of 0.63 eV, where 0.5 was allowed and predicting no change gives 1.03", "least_change_taken_as_resolved": "0.65 eV"}}, "failed": {"barrier for electrons": "an error in a change of 1.63 eV, against a bar of 0.50 and 1.60 for predicting no change"}}, "known_limit": "Against 12 measured cases on GaN and SiC, ten of this method's conduction edges were within about 0.8 eV, as often high as low. MgO's was about 3 eV too low, and that of an oxide of Al and Ti 1.5 eV too high. So a change in the barrier for electrons between insulators was no better than predicting none.", "caveats": ["By our own rule, a cell is partly crystallised if its cations' strongest Bragg peak is over half a perfect crystal's. Glassy ones have 0.15 to 0.4 of it, and some lie between.", "The hybrid's gaps of these glasses can miss those of real films by about 2 eV either way. Silica's is 9.9 eV against a measured 8.9 (Afanas'ev and Stesmans, 2000), and MgO's barriers on GaN are 2.3 eV for holes and 0.1 for electrons, against a measured 1.2 and 2.8 (Supardan and colleagues, 2019)."], "against_photoemission": "This very pair wasn't compared. In the check's Ta₂O₅ on GaN, the insulator's conduction edge over the channel's valence edge is 0.78 eV above one group's measured value, and the barrier for holes is 0.44 eV above one group's measured value. This design may miss by another amount.", "quench_ps": 14.1, "partly_crystallised": false, "strongest_bragg_peak_of_the_cations": 0.242, "barriers_ev": {"electrons": 1.786, "holes": 1.339}, "r2scan_gap_at_one_k_point_ev": 2.322, "largest_force_left_ev_angstrom": 0.09, "structure_from_learned_potential": {"lattice_angstrom": [[9.567, 5.524, 0.0], [-9.567, 5.524, 0.0], [0.0, 0.0, 48.186]], "sites_fractional": [["Ga", 0.0013, 0.5021, 0.5817], ["Ga", 0.1643, 0.8334, 0.583], ["Ga", 0.9892, 0.9954, 0.5827], ["Ga", 0.1641, 0.3317, 0.5826], ["Ga", 0.3357, 0.674, 0.5843], ["Ga", 0.3313, 0.1678, 0.5813], ["Ga", 0.4996, 0.5048, 0.5816], ["Ga", 0.6672, 0.8402, 0.5746], ["Ga", 0.5049, 0.009, 0.5863], ["Ga", 0.6658, 0.3381, 0.5814], ["Ga", 0.8404, 0.6674, 0.5821], ["Ga", 0.8346, 0.1752, 0.5832], ["N", 0.169, 0.67, 0.569], ["N", 0.3346, 0.0012, 0.5704], ["N", 0.1614, 0.1634, 0.5695], ["N", 0.3315, 0.5028, 0.5699], ["N", 0.5004, 0.8409, 0.5689], ["N", 0.4974, 0.3367, 0.5683], ["N", 0.6704, 0.6718, 0.5696], ["N", 0.8315, 0.0089, 0.5677], ["N", 0.6675, 0.1716, 0.5695], ["N", 0.8332, 0.4997, 0.568], ["N", 0.0008, 0.8357, 0.5682], ["N", 0.0015, 0.3359, 0.5687], ["Ga", 0.167, 0.6673, 0.5288], ["Ga", 0.3336, 0.9996, 0.5293], ["Ga", 0.166, 0.1663, 0.5288], ["Ga", 0.3324, 0.5004, 0.529], ["Ga", 0.4975, 0.8344, 0.5281], ["Ga", 0.4996, 0.3333, 0.5281], ["Ga", 0.6675, 0.6657, 0.5278], ["Ga", 0.8354, 0.0033, 0.5273], ["Ga", 0.6665, 0.1665, 0.5291], ["Ga", 0.8334, 0.4995, 0.5281], ["Ga", 0.0008, 0.8338, 0.5284], ["Ga", 0.0002, 0.3337, 0.5285], ["N", 0.0, 0.5, 0.5151], ["N", 0.1667, 0.8333, 0.5151], ["N", 0.0, 0.0, 0.5151], ["N", 0.1667, 0.3333, 0.5151], ["N", 0.3333, 0.6667, 0.5151], ["N", 0.3333, 0.1667, 0.5151], ["N", 0.5, 0.5, 0.5151], ["N", 0.6667, 0.8333, 0.5151], ["N", 0.5, 0.0, 0.5151], ["N", 0.6667, 0.3333, 0.5151], ["N", 0.8333, 0.6667, 0.5151], ["N", 0.8333, 0.1667, 0.5151], ["Ga", 0.0, 0.5, 0.4745], ["Ga", 0.1667, 0.8333, 0.4745], ["Ga", 0.0, 0.0, 0.4745], ["Ga", 0.1667, 0.3333, 0.4745], ["Ga", 0.3333, 0.6667, 0.4745], ["Ga", 0.3333, 0.1667, 0.4745], ["Ga", 0.5, 0.5, 0.4745], ["Ga", 0.6667, 0.8333, 0.4745], ["Ga", 0.5, 0.0, 0.4745], ["Ga", 0.6667, 0.3333, 0.4745], ["Ga", 0.8333, 0.6667, 0.4745], ["Ga", 0.8333, 0.1667, 0.4745], ["N", 0.1667, 0.6667, 0.4612], ["N", 0.3333, 1.0, 0.4612], ["N", 0.1667, 0.1667, 0.4612], ["N", 0.3333, 0.5, 0.4612], ["N", 0.5, 0.8333, 0.4612], ["N", 0.5, 0.3333, 0.4612], ["N", 0.6667, 0.6667, 0.4612], ["N", 0.8333, 1.0, 0.4612], ["N", 0.6667, 0.1667, 0.4612], ["N", 0.8333, 0.5, 0.4612], ["N", 0.0, 0.8333, 0.4612], ["N", 1.0, 0.3333, 0.4612], ["Ga", 0.1667, 0.6667, 0.4206], ["Ga", 0.3333, 1.0, 0.4206], ["Ga", 0.1667, 0.1667, 0.4206], ["Ga", 0.3333, 0.5, 0.4206], ["Ga", 0.5, 0.8333, 0.4206], ["Ga", 0.5, 0.3333, 0.4206], ["Ga", 0.6667, 0.6667, 0.4206], ["Ga", 0.8333, 1.0, 0.4206], ["Ga", 0.6667, 0.1667, 0.4206], ["Ga", 0.8333, 0.5, 0.4206], ["Ga", 0.0, 0.8333, 0.4206], ["Ga", 1.0, 0.3333, 0.4206], ["N", 0.0, 0.5, 0.4073], ["N", 0.1667, 0.8333, 0.4073], ["N", 0.0, 0.0, 0.4073], ["N", 0.1667, 0.3333, 0.4073], ["N", 0.3333, 0.6667, 0.4073], ["N", 0.3333, 0.1667, 0.4073], ["N", 0.5, 0.5, 0.4073], ["N", 0.6667, 0.8333, 0.4073], ["N", 0.5, 0.0, 0.4073], ["N", 0.6667, 0.3333, 0.4073], ["N", 0.8333, 0.6667, 0.4073], ["N", 0.8333, 0.1667, 0.4073], ["Ga", 0.0, 0.5, 0.3667], ["Ga", 0.1667, 0.8333, 0.3667], ["Ga", 0.0, 0.0, 0.3667], ["Ga", 0.1667, 0.3333, 0.3667], ["Ga", 0.3333, 0.6667, 0.3667], ["Ga", 0.3333, 0.1667, 0.3667], ["Ga", 0.5, 0.5, 0.3667], ["Ga", 0.6667, 0.8333, 0.3667], ["Ga", 0.5, 0.0, 0.3667], ["Ga", 0.6667, 0.3333, 0.3667], ["Ga", 0.8333, 0.6667, 0.3667], ["Ga", 0.8333, 0.1667, 0.3667], ["N", 0.1667, 0.6667, 0.3534], ["N", 0.3333, 1.0, 0.3534], ["N", 0.1667, 0.1667, 0.3534], ["N", 0.3333, 0.5, 0.3534], ["N", 0.5, 0.8333, 0.3534], ["N", 0.5, 0.3333, 0.3534], ["N", 0.6667, 0.6667, 0.3534], ["N", 0.8333, 1.0, 0.3534], ["N", 0.6667, 0.1667, 0.3534], ["N", 0.8333, 0.5, 0.3534], ["N", 0.0, 0.8333, 0.3534], ["N", 1.0, 0.3333, 0.3534], ["H", 0.3333, 1.0, 0.3322], ["H", 0.1667, 0.1667, 0.3322], ["H", 0.3333, 0.5, 0.3322], ["H", 0.5, 0.8333, 0.3322], ["H", 0.6667, 0.6667, 0.3322], ["H", 0.6667, 0.1667, 0.3322], ["H", 0.8333, 0.5, 0.3322], ["H", 0.0, 0.8333, 0.3322], ["H", 1.0, 0.3333, 0.3322], ["Ga", 0.0003, 0.5001, 0.0001], ["Ga", 0.1669, 0.8326, 0.0001], ["Ga", 0.9996, 0.997, 0.0004], ["Ga", 0.1687, 0.3299, 0.0001], ["Ga", 0.3298, 0.6675, 0.0005], ["Ga", 0.3302, 0.1604, 0.9993], ["Ga", 0.5028, 0.5003, 0.0013], ["Ga", 0.666, 0.8299, 0.0019], ["Ga", 0.5008, 0.9976, 1.0], ["Ga", 0.6661, 0.332, 0.9995], ["Ga", 0.831, 0.6601, 0.9994], ["Ga", 0.8345, 0.1654, 0.9997], ["N", 0.1655, 0.6661, 0.0139], ["N", 0.3345, 0.9981, 0.0136], ["N", 0.167, 0.1627, 0.0138], ["N", 0.3327, 0.4999, 0.0129], ["N", 0.4984, 0.8317, 0.0138], ["N", 0.4971, 0.3292, 0.0126], ["N", 0.669, 0.6643, 0.0145], ["N", 0.8327, 0.9987, 0.0136], ["N", 0.6678, 0.1654, 0.0124], ["N", 0.8326, 0.4962, 0.0137], ["N", 0.998, 0.8292, 0.0127], ["N", 0.0017, 0.3332, 0.0127], ["Ga", 0.1665, 0.6667, 0.054], ["Ga", 0.3335, 0.9999, 0.0538], ["Ga", 0.1671, 0.1661, 0.0539], ["Ga", 0.333, 0.5001, 0.0537], ["Ga", 0.4996, 0.8333, 0.0541], ["Ga", 0.4995, 0.3323, 0.0535], ["Ga", 0.6676, 0.6663, 0.0544], ["Ga", 0.8336, 0.0002, 0.0539], ["Ga", 0.667, 0.1667, 0.0534], ["Ga", 0.8334, 0.4997, 0.0538], ["Ga", 0.9996, 0.8325, 0.0535], ["Ga", 0.0004, 0.3336, 0.0535], ["N", 0.0, 0.5, 0.0672], ["N", 0.1667, 0.8333, 0.0672], ["N", 0.0, 0.0, 0.0672], ["N", 0.1667, 0.3333, 0.0672], ["N", 0.3333, 0.6667, 0.0672], ["N", 0.3333, 0.1667, 0.0672], ["N", 0.5, 0.5, 0.0672], ["N", 0.6667, 0.8333, 0.0672], ["N", 0.5, 0.0, 0.0672], ["N", 0.6667, 0.3333, 0.0672], ["N", 0.8333, 0.6667, 0.0672], ["N", 0.8333, 0.1667, 0.0672], ["Ga", 0.0, 0.5, 0.1078], ["Ga", 0.1667, 0.8333, 0.1078], ["Ga", 0.0, 0.0, 0.1078], ["Ga", 0.1667, 0.3333, 0.1078], ["Ga", 0.3333, 0.6667, 0.1078], ["Ga", 0.3333, 0.1667, 0.1078], ["Ga", 0.5, 0.5, 0.1078], ["Ga", 0.6667, 0.8333, 0.1078], ["Ga", 0.5, 0.0, 0.1078], ["Ga", 0.6667, 0.3333, 0.1078], ["Ga", 0.8333, 0.6667, 0.1078], ["Ga", 0.8333, 0.1667, 0.1078], ["N", 0.1667, 0.6667, 0.1211], ["N", 0.3333, 1.0, 0.1211], ["N", 0.1667, 0.1667, 0.1211], ["N", 0.3333, 0.5, 0.1211], ["N", 0.5, 0.8333, 0.1211], ["N", 0.5, 0.3333, 0.1211], ["N", 0.6667, 0.6667, 0.1211], ["N", 0.8333, 1.0, 0.1211], ["N", 0.6667, 0.1667, 0.1211], ["N", 0.8333, 0.5, 0.1211], ["N", 0.0, 0.8333, 0.1211], ["N", 1.0, 0.3333, 0.1211], ["Ga", 0.1667, 0.6667, 0.1617], ["Ga", 0.3333, 1.0, 0.1617], ["Ga", 0.1667, 0.1667, 0.1617], ["Ga", 0.3333, 0.5, 0.1617], ["Ga", 0.5, 0.8333, 0.1617], ["Ga", 0.5, 0.3333, 0.1617], ["Ga", 0.6667, 0.6667, 0.1617], ["Ga", 0.8333, 1.0, 0.1617], ["Ga", 0.6667, 0.1667, 0.1617], ["Ga", 0.8333, 0.5, 0.1617], ["Ga", 0.0, 0.8333, 0.1617], ["Ga", 1.0, 0.3333, 0.1617], ["N", 0.0, 0.5, 0.175], ["N", 0.1667, 0.8333, 0.175], ["N", 0.0, 0.0, 0.175], ["N", 0.1667, 0.3333, 0.175], ["N", 0.3333, 0.6667, 0.175], ["N", 0.3333, 0.1667, 0.175], ["N", 0.5, 0.5, 0.175], ["N", 0.6667, 0.8333, 0.175], ["N", 0.5, 0.0, 0.175], ["N", 0.6667, 0.3333, 0.175], ["N", 0.8333, 0.6667, 0.175], ["N", 0.8333, 0.1667, 0.175], ["Ga", 0.0, 0.5, 0.2156], ["Ga", 0.1667, 0.8333, 0.2156], ["Ga", 0.0, 0.0, 0.2156], ["Ga", 0.1667, 0.3333, 0.2156], ["Ga", 0.3333, 0.6667, 0.2156], ["Ga", 0.3333, 0.1667, 0.2156], ["Ga", 0.5, 0.5, 0.2156], ["Ga", 0.6667, 0.8333, 0.2156], ["Ga", 0.5, 0.0, 0.2156], ["Ga", 0.6667, 0.3333, 0.2156], ["Ga", 0.8333, 0.6667, 0.2156], ["Ga", 0.8333, 0.1667, 0.2156], ["N", 0.1667, 0.6667, 0.2289], ["N", 0.3333, 1.0, 0.2289], ["N", 0.1667, 0.1667, 0.2289], ["N", 0.3333, 0.5, 0.2289], ["N", 0.5, 0.8333, 0.2289], ["N", 0.5, 0.3333, 0.2289], ["N", 0.6667, 0.6667, 0.2289], ["N", 0.8333, 1.0, 0.2289], ["N", 0.6667, 0.1667, 0.2289], ["N", 0.8333, 0.5, 0.2289], ["N", 0.0, 0.8333, 0.2289], ["N", 1.0, 0.3333, 0.2289], ["H", 0.3333, 1.0, 0.25], ["H", 0.1667, 0.1667, 0.25], ["H", 0.3333, 0.5, 0.25], ["H", 0.5, 0.8333, 0.25], ["H", 0.6667, 0.6667, 0.25], ["H", 0.6667, 0.1667, 0.25], ["H", 0.8333, 0.5, 0.25], ["H", 0.0, 0.8333, 0.25], ["H", 1.0, 0.3333, 0.25], ["O", 0.5057, 0.516, 0.9631], ["Ta", 0.2508, 0.95, 0.8126], ["Ca", 0.2912, 0.5162, 0.6465], ["Ta", 0.3633, 0.006, 0.9395], ["Ta", 0.4849, 0.3399, 0.6384], ["O", 0.8046, 0.1131, 0.8801], ["O", 0.6735, 0.3524, 0.9617], ["O", 0.0639, 0.035, 0.7141], ["O", 0.822, 0.2172, 0.7876], ["O", 0.407, 0.0011, 0.7899], ["O", 0.8453, 0.3553, 0.9191], ["O", 0.8426, 0.1617, 0.6776], ["O", 0.0062, 0.6131, 0.8319], ["O", 0.9269, 0.0195, 0.9125], ["O", 0.642, 0.7996, 0.9646], ["Ta", 0.7115, 0.8513, 0.813], ["O", 0.8539, 0.6535, 0.6193], ["O", 0.8115, 0.3515, 0.8628], ["Ta", 0.4786, 0.656, 0.9447], ["O", 0.3539, 0.5955, 0.8675], ["O", 0.0853, 0.3437, 0.7478], ["O", 0.1682, 0.5662, 0.909], ["O", 0.5854, 0.7185, 0.7907], ["Ta", 0.8456, 0.9549, 0.8755], ["Ca", 0.6349, 0.6707, 0.7494], ["O", 0.3347, 0.1855, 0.6207], ["O", 0.0856, 0.3973, 0.6696], ["O", 0.381, 0.2529, 0.7195], ["O", 0.509, 0.5079, 0.6203], ["Ca", 0.5832, 0.6326, 0.875], ["Ca", 0.7527, 0.7601, 0.6409], ["O", 0.9671, 0.0186, 0.8458], ["O", 0.0724, 0.8254, 0.7962], ["Ca", 0.581, 0.2685, 0.8746], ["O", 0.3266, 0.1356, 0.9608], ["O", 0.6375, 0.3399, 0.6194], ["Ta", 0.5096, 0.4342, 0.6985], ["O", 0.2763, 0.8446, 0.9149], ["Ca", 0.4349, 0.3336, 0.9315], ["O", 0.8221, 0.8096, 0.7186], ["Ta", 0.8803, 0.0187, 0.6961], ["O", 0.0106, 0.5329, 0.9624], ["Ca", 0.011, 0.8728, 0.7517], ["O", 0.5447, 0.4388, 0.7691], ["O", 0.0663, 0.2851, 0.9098], ["Ta", 0.8957, 0.6515, 0.8083], ["Ta", 0.8964, 0.2501, 0.7513], ["O", 0.5222, 0.0296, 0.6235], ["Ta", 0.8464, 0.6701, 0.698], ["O", 0.1537, 0.6753, 0.6665], ["Ta", 0.1376, 0.6711, 0.9353], ["O", 0.1892, 0.84, 0.962], ["O", 0.451, 0.1416, 0.912], ["Ta", 0.9095, 0.3042, 0.8876], ["O", 0.5501, 0.2987, 0.6714], ["O", 0.4969, 0.9996, 0.9612], ["O", 0.783, 0.708, 0.8256], ["O", 0.3832, 0.3923, 0.6673], ["Ca", 0.1913, 0.6744, 0.8666], ["O", 0.8611, 0.1679, 0.9613], ["O", 0.3561, 0.3512, 0.8799], ["O", 0.8271, 0.6493, 0.769], ["Ta", 0.6043, 0.1226, 0.7977], ["Ca", 0.6818, 0.2025, 0.6503], ["O", 0.585, 0.1959, 0.8292], ["Ca", 0.8224, 0.8091, 0.9344], ["O", 0.8517, 0.2054, 0.6215], ["O", 0.8151, 0.7824, 0.8864], ["O", 0.0759, 0.4033, 0.8642], ["O", 0.8293, 0.0818, 0.7303], ["Ta", 0.9985, 0.6425, 0.644], ["O", 0.2262, 0.0951, 0.8256], ["Ta", 0.2467, 0.0627, 0.7099], ["O", 0.1477, 0.8239, 0.6215], ["Ta", 0.2508, 0.4348, 0.8881], ["O", 0.6399, 0.9756, 0.8067], ["O", 0.7411, 0.8912, 0.6752], ["O", 0.0051, 0.5131, 0.6196], ["O", 0.8541, 0.3812, 0.7374], ["Ta", 0.7976, 0.4873, 0.936], ["Ca", 0.1206, 0.9959, 0.6429], ["O", 0.1633, 0.2926, 0.9625], ["O", 0.9755, 0.6508, 0.9184], ["O", 0.2393, 0.9454, 0.736], ["Ca", 0.0345, 0.5197, 0.703], ["O", 0.8732, 0.5254, 0.6731], ["Ca", 0.3408, 0.863, 0.6471], ["O", 0.8838, 0.958, 0.7928], ["O", 0.3539, 0.4913, 0.9223], ["O", 0.9492, 0.7875, 0.667], ["O", 0.3637, 0.7012, 0.6211], ["O", 0.1494, 0.1165, 0.7737], ["Ta", 0.0676, 0.1059, 0.8082], ["O", 0.6136, 0.2338, 0.7658], ["O", 0.6726, 0.8489, 0.8523], ["O", 0.6903, 0.4959, 0.7223], ["Ta", 0.0031, 0.1611, 0.943], ["O", 0.3274, 0.6764, 0.9608], ["O", 0.5829, 0.7388, 0.9136], ["Ta", 0.9948, 0.2377, 0.6489], ["O", 0.7996, 0.454, 0.7978], ["O", 0.9332, 0.9624, 0.6184], ["Ca", 0.2977, 0.3366, 0.7558], ["O", 0.6626, 0.4663, 0.9101], ["O", 0.991, 0.0003, 0.9622], ["Ca", 0.945, 0.3824, 0.8235], ["O", 0.2794, 0.0084, 0.6757], ["O", 0.2793, 0.8717, 0.8421], ["O", 0.4448, 0.5217, 0.722], ["O", 0.0339, 0.1092, 0.6677], ["O", 0.9855, 0.6826, 0.7204], ["O", 0.6533, 0.5902, 0.6773], ["Ta", 0.7025, 0.433, 0.7614], ["O", 0.0842, 0.2747, 0.8107], ["O", 0.1463, 0.3161, 0.621], ["O", 0.8181, 0.6383, 0.9613]]}, "structure_after_r2scan": {"lattice_angstrom": [[9.567, 5.524, 0.0], [-9.567, 5.524, 0.0], [0.0, 0.0, 48.186]], "sites_fractional": [["Ga", 0.0009, 0.5013, 0.5818], ["Ga", 0.1638, 0.8325, 0.5828], ["Ga", 0.9886, 0.9938, 0.5826], ["Ga", 0.1632, 0.3307, 0.5828], ["Ga", 0.3354, 0.6729, 0.5842], ["Ga", 0.3311, 0.1673, 0.5815], ["Ga", 0.499, 0.5034, 0.5817], ["Ga", 0.6672, 0.8398, 0.5748], ["Ga", 0.5048, 0.0075, 0.5859], ["Ga", 0.6654, 0.3369, 0.5815], ["Ga", 0.84, 0.6666, 0.5822], ["Ga", 0.8345, 0.1748, 0.5833], ["N", 0.1683, 0.6691, 0.5691], ["N", 0.3342, 0.0009, 0.5704], ["N", 0.1614, 0.1628, 0.5696], ["N", 0.3312, 0.5015, 0.5699], ["N", 0.5, 0.8396, 0.5688], ["N", 0.4972, 0.3358, 0.5684], ["N", 0.6698, 0.6707, 0.5697], ["N", 0.8315, 0.0086, 0.5678], ["N", 0.6676, 0.171, 0.5695], ["N", 0.8329, 0.4988, 0.5682], ["N", 0.0002, 0.8342, 0.5681], ["N", 0.0013, 0.3356, 0.5687], ["Ga", 0.1668, 0.6671, 0.5289], ["Ga", 0.3336, 0.9997, 0.5294], ["Ga", 0.166, 0.1663, 0.5289], ["Ga", 0.3322, 0.5002, 0.5291], ["Ga", 0.4975, 0.8344, 0.5281], ["Ga", 0.4996, 0.3332, 0.5282], ["Ga", 0.6675, 0.6656, 0.5279], ["Ga", 0.8353, 0.0035, 0.5275], ["Ga", 0.6667, 0.1667, 0.5291], ["Ga", 0.8335, 0.4994, 0.5282], ["Ga", 0.0008, 0.8336, 0.5284], ["Ga", 0.0002, 0.3338, 0.5286], ["N", 0.0, 0.5, 0.5151], ["N", 0.1667, 0.8333, 0.5151], ["N", 0.0, 0.0, 0.5151], ["N", 0.1667, 0.3333, 0.5151], ["N", 0.3333, 0.6667, 0.5151], ["N", 0.3333, 0.1667, 0.5151], ["N", 0.5, 0.5, 0.5151], ["N", 0.6667, 0.8333, 0.5151], ["N", 0.5, 0.0, 0.5151], ["N", 0.6667, 0.3333, 0.5151], ["N", 0.8333, 0.6667, 0.5151], ["N", 0.8333, 0.1667, 0.5151], ["Ga", 0.0, 0.5, 0.4745], ["Ga", 0.1667, 0.8333, 0.4745], ["Ga", 0.0, 0.0, 0.4745], ["Ga", 0.1667, 0.3333, 0.4745], ["Ga", 0.3333, 0.6667, 0.4745], ["Ga", 0.3333, 0.1667, 0.4745], ["Ga", 0.5, 0.5, 0.4745], ["Ga", 0.6667, 0.8333, 0.4745], ["Ga", 0.5, 0.0, 0.4745], ["Ga", 0.6667, 0.3333, 0.4745], ["Ga", 0.8333, 0.6667, 0.4745], ["Ga", 0.8333, 0.1667, 0.4745], ["N", 0.1667, 0.6667, 0.4612], ["N", 0.3333, 1.0, 0.4612], ["N", 0.1667, 0.1667, 0.4612], ["N", 0.3333, 0.5, 0.4612], ["N", 0.5, 0.8333, 0.4612], ["N", 0.5, 0.3333, 0.4612], ["N", 0.6667, 0.6667, 0.4612], ["N", 0.8333, 1.0, 0.4612], ["N", 0.6667, 0.1667, 0.4612], ["N", 0.8333, 0.5, 0.4612], ["N", 0.0, 0.8333, 0.4612], ["N", 1.0, 0.3333, 0.4612], ["Ga", 0.1667, 0.6667, 0.4206], ["Ga", 0.3333, 1.0, 0.4206], ["Ga", 0.1667, 0.1667, 0.4206], ["Ga", 0.3333, 0.5, 0.4206], ["Ga", 0.5, 0.8333, 0.4206], ["Ga", 0.5, 0.3333, 0.4206], ["Ga", 0.6667, 0.6667, 0.4206], ["Ga", 0.8333, 1.0, 0.4206], ["Ga", 0.6667, 0.1667, 0.4206], ["Ga", 0.8333, 0.5, 0.4206], ["Ga", 0.0, 0.8333, 0.4206], ["Ga", 1.0, 0.3333, 0.4206], ["N", 0.0, 0.5, 0.4073], ["N", 0.1667, 0.8333, 0.4073], ["N", 0.0, 0.0, 0.4073], ["N", 0.1667, 0.3333, 0.4073], ["N", 0.3333, 0.6667, 0.4073], ["N", 0.3333, 0.1667, 0.4073], ["N", 0.5, 0.5, 0.4073], ["N", 0.6667, 0.8333, 0.4073], ["N", 0.5, 0.0, 0.4073], ["N", 0.6667, 0.3333, 0.4073], ["N", 0.8333, 0.6667, 0.4073], ["N", 0.8333, 0.1667, 0.4073], ["Ga", 0.0, 0.5, 0.3667], ["Ga", 0.1667, 0.8333, 0.3667], ["Ga", 0.0, 0.0, 0.3667], ["Ga", 0.1667, 0.3333, 0.3667], ["Ga", 0.3333, 0.6667, 0.3667], ["Ga", 0.3333, 0.1667, 0.3667], ["Ga", 0.5, 0.5, 0.3667], ["Ga", 0.6667, 0.8333, 0.3667], ["Ga", 0.5, 0.0, 0.3667], ["Ga", 0.6667, 0.3333, 0.3667], ["Ga", 0.8333, 0.6667, 0.3667], ["Ga", 0.8333, 0.1667, 0.3667], ["N", 0.1667, 0.6667, 0.3534], ["N", 0.3333, 1.0, 0.3534], ["N", 0.1667, 0.1667, 0.3534], ["N", 0.3333, 0.5, 0.3534], ["N", 0.5, 0.8333, 0.3534], ["N", 0.5, 0.3333, 0.3534], ["N", 0.6667, 0.6667, 0.3534], ["N", 0.8333, 1.0, 0.3534], ["N", 0.6667, 0.1667, 0.3534], ["N", 0.8333, 0.5, 0.3534], ["N", 0.0, 0.8333, 0.3534], ["N", 1.0, 0.3333, 0.3534], ["H", 0.3333, 1.0, 0.3322], ["H", 0.1667, 0.1667, 0.3322], ["H", 0.3333, 0.5, 0.3322], ["H", 0.5, 0.8333, 0.3322], ["H", 0.6667, 0.6667, 0.3322], ["H", 0.6667, 0.1667, 0.3322], ["H", 0.8333, 0.5, 0.3322], ["H", 0.0, 0.8333, 0.3322], ["H", 1.0, 0.3333, 0.3322], ["Ga", 0.0011, 0.5003, 0.9999], ["Ga", 0.168, 0.8329, 0.0001], ["Ga", 0.9996, 0.9965, 0.0007], ["Ga", 0.169, 0.3289, 0.0002], ["Ga", 0.331, 0.6677, 0.0], ["Ga", 0.3308, 0.1604, 0.9991], ["Ga", 0.5032, 0.4998, 0.0013], ["Ga", 0.6665, 0.8298, 0.0018], ["Ga", 0.5016, 0.9979, 1.0], ["Ga", 0.6677, 0.3319, 0.9998], ["Ga", 0.8309, 0.6595, 0.9996], ["Ga", 0.8355, 0.1652, 0.9994], ["N", 0.1668, 0.6663, 0.0137], ["N", 0.3354, 0.9985, 0.0135], ["N", 0.1677, 0.1621, 0.0138], ["N", 0.3332, 0.4998, 0.0127], ["N", 0.4989, 0.8318, 0.0137], ["N", 0.4981, 0.329, 0.0125], ["N", 0.6692, 0.664, 0.0146], ["N", 0.833, 0.9987, 0.0136], ["N", 0.669, 0.1651, 0.0124], ["N", 0.8339, 0.4963, 0.0138], ["N", 0.9988, 0.8287, 0.0127], ["N", 0.0025, 0.3331, 0.0125], ["Ga", 0.1668, 0.6668, 0.0539], ["Ga", 0.3336, 0.0, 0.0537], ["Ga", 0.1672, 0.166, 0.0539], ["Ga", 0.3331, 0.5002, 0.0536], ["Ga", 0.4995, 0.8333, 0.054], ["Ga", 0.4995, 0.3323, 0.0534], ["Ga", 0.6676, 0.6663, 0.0543], ["Ga", 0.8334, 0.0002, 0.0539], ["Ga", 0.6672, 0.1665, 0.0534], ["Ga", 0.8335, 0.4998, 0.0538], ["Ga", 0.9996, 0.8324, 0.0535], ["Ga", 0.0004, 0.3336, 0.0534], ["N", 0.0, 0.5, 0.0672], ["N", 0.1667, 0.8333, 0.0672], ["N", 0.0, 0.0, 0.0672], ["N", 0.1667, 0.3333, 0.0672], ["N", 0.3333, 0.6667, 0.0672], ["N", 0.3333, 0.1667, 0.0672], ["N", 0.5, 0.5, 0.0672], ["N", 0.6667, 0.8333, 0.0672], ["N", 0.5, 0.0, 0.0672], ["N", 0.6667, 0.3333, 0.0672], ["N", 0.8333, 0.6667, 0.0672], ["N", 0.8333, 0.1667, 0.0672], ["Ga", 0.0, 0.5, 0.1078], ["Ga", 0.1667, 0.8333, 0.1078], ["Ga", 0.0, 0.0, 0.1078], ["Ga", 0.1667, 0.3333, 0.1078], ["Ga", 0.3333, 0.6667, 0.1078], ["Ga", 0.3333, 0.1667, 0.1078], ["Ga", 0.5, 0.5, 0.1078], ["Ga", 0.6667, 0.8333, 0.1078], ["Ga", 0.5, 0.0, 0.1078], ["Ga", 0.6667, 0.3333, 0.1078], ["Ga", 0.8333, 0.6667, 0.1078], ["Ga", 0.8333, 0.1667, 0.1078], ["N", 0.1667, 0.6667, 0.1211], ["N", 0.3333, 1.0, 0.1211], ["N", 0.1667, 0.1667, 0.1211], ["N", 0.3333, 0.5, 0.1211], ["N", 0.5, 0.8333, 0.1211], ["N", 0.5, 0.3333, 0.1211], ["N", 0.6667, 0.6667, 0.1211], ["N", 0.8333, 1.0, 0.1211], ["N", 0.6667, 0.1667, 0.1211], ["N", 0.8333, 0.5, 0.1211], ["N", 0.0, 0.8333, 0.1211], ["N", 1.0, 0.3333, 0.1211], ["Ga", 0.1667, 0.6667, 0.1617], ["Ga", 0.3333, 1.0, 0.1617], ["Ga", 0.1667, 0.1667, 0.1617], ["Ga", 0.3333, 0.5, 0.1617], ["Ga", 0.5, 0.8333, 0.1617], ["Ga", 0.5, 0.3333, 0.1617], ["Ga", 0.6667, 0.6667, 0.1617], ["Ga", 0.8333, 1.0, 0.1617], ["Ga", 0.6667, 0.1667, 0.1617], ["Ga", 0.8333, 0.5, 0.1617], ["Ga", 0.0, 0.8333, 0.1617], ["Ga", 1.0, 0.3333, 0.1617], ["N", 0.0, 0.5, 0.175], ["N", 0.1667, 0.8333, 0.175], ["N", 0.0, 0.0, 0.175], ["N", 0.1667, 0.3333, 0.175], ["N", 0.3333, 0.6667, 0.175], ["N", 0.3333, 0.1667, 0.175], ["N", 0.5, 0.5, 0.175], ["N", 0.6667, 0.8333, 0.175], ["N", 0.5, 0.0, 0.175], ["N", 0.6667, 0.3333, 0.175], ["N", 0.8333, 0.6667, 0.175], ["N", 0.8333, 0.1667, 0.175], ["Ga", 0.0, 0.5, 0.2156], ["Ga", 0.1667, 0.8333, 0.2156], ["Ga", 0.0, 0.0, 0.2156], ["Ga", 0.1667, 0.3333, 0.2156], ["Ga", 0.3333, 0.6667, 0.2156], ["Ga", 0.3333, 0.1667, 0.2156], ["Ga", 0.5, 0.5, 0.2156], ["Ga", 0.6667, 0.8333, 0.2156], ["Ga", 0.5, 0.0, 0.2156], ["Ga", 0.6667, 0.3333, 0.2156], ["Ga", 0.8333, 0.6667, 0.2156], ["Ga", 0.8333, 0.1667, 0.2156], ["N", 0.1667, 0.6667, 0.2289], ["N", 0.3333, 1.0, 0.2289], ["N", 0.1667, 0.1667, 0.2289], ["N", 0.3333, 0.5, 0.2289], ["N", 0.5, 0.8333, 0.2289], ["N", 0.5, 0.3333, 0.2289], ["N", 0.6667, 0.6667, 0.2289], ["N", 0.8333, 1.0, 0.2289], ["N", 0.6667, 0.1667, 0.2289], ["N", 0.8333, 0.5, 0.2289], ["N", 0.0, 0.8333, 0.2289], ["N", 1.0, 0.3333, 0.2289], ["H", 0.3333, 1.0, 0.25], ["H", 0.1667, 0.1667, 0.25], ["H", 0.3333, 0.5, 0.25], ["H", 0.5, 0.8333, 0.25], ["H", 0.6667, 0.6667, 0.25], ["H", 0.6667, 0.1667, 0.25], ["H", 0.8333, 0.5, 0.25], ["H", 0.0, 0.8333, 0.25], ["H", 1.0, 0.3333, 0.25], ["O", 0.5057, 0.5125, 0.9631], ["Ta", 0.2704, 0.9572, 0.8111], ["Ca", 0.2948, 0.5159, 0.6464], ["Ta", 0.3656, 0.006, 0.9394], ["Ta", 0.4851, 0.3382, 0.6386], ["O", 0.813, 0.1103, 0.8812], ["O", 0.6787, 0.3484, 0.962], ["O", 0.0701, 0.0354, 0.7129], ["O", 0.8398, 0.2253, 0.7872], ["O", 0.4253, 0.9965, 0.7884], ["O", 0.8456, 0.3561, 0.9173], ["O", 0.8429, 0.1628, 0.6775], ["O", 0.0262, 0.6189, 0.8313], ["O", 0.9456, 0.02, 0.9118], ["O", 0.6438, 0.799, 0.9647], ["Ta", 0.7332, 0.8586, 0.8129], ["O", 0.852, 0.6496, 0.6193], ["O", 0.8234, 0.348, 0.861], ["Ta", 0.4826, 0.6542, 0.9448], ["O", 0.362, 0.6029, 0.8686], ["O", 0.0965, 0.3493, 0.7474], ["O", 0.1622, 0.5657, 0.9081], ["O", 0.6027, 0.7241, 0.7917], ["Ta", 0.8607, 0.9577, 0.875], ["Ca", 0.6441, 0.6725, 0.7498], ["O", 0.334, 0.1845, 0.6209], ["O", 0.0899, 0.4003, 0.67], ["O", 0.3882, 0.2564, 0.7195], ["O", 0.5073, 0.5053, 0.6204], ["Ca", 0.5913, 0.6348, 0.8736], ["Ca", 0.7524, 0.759, 0.6408], ["O", 0.9775, 0.0198, 0.8442], ["O", 0.0905, 0.8312, 0.7956], ["Ca", 0.5956, 0.2615, 0.8749], ["O", 0.3291, 0.1354, 0.9605], ["O", 0.6362, 0.3366, 0.6194], ["Ta", 0.5153, 0.4366, 0.6987], ["O", 0.2766, 0.8437, 0.9146], ["Ca", 0.4323, 0.3331, 0.9298], ["O", 0.8273, 0.8133, 0.7184], ["Ta", 0.883, 0.0165, 0.6961], ["O", 0.0111, 0.5308, 0.9621], ["Ca", 0.0209, 0.8757, 0.7511], ["O", 0.5596, 0.4433, 0.7697], ["O", 0.0698, 0.2875, 0.9104], ["Ta", 0.9139, 0.6569, 0.808], ["Ta", 0.9081, 0.256, 0.7506], ["O", 0.5223, 0.026, 0.6231], ["Ta", 0.8513, 0.6723, 0.6977], ["O", 0.1552, 0.6784, 0.6662], ["Ta", 0.1364, 0.6715, 0.9351], ["O", 0.1916, 0.8401, 0.962], ["O", 0.4542, 0.1405, 0.9119], ["Ta", 0.9182, 0.3037, 0.8871], ["O", 0.5535, 0.3, 0.6717], ["O", 0.4987, 0.9999, 0.9612], ["O", 0.8035, 0.7144, 0.8258], ["O", 0.387, 0.3937, 0.6679], ["Ca", 0.207, 0.6894, 0.8669], ["O", 0.864, 0.1665, 0.961], ["O", 0.3606, 0.3552, 0.8813], ["O", 0.8426, 0.6539, 0.7689], ["Ta", 0.6187, 0.1248, 0.7973], ["Ca", 0.6792, 0.1978, 0.6504], ["O", 0.5891, 0.1911, 0.8288], ["Ca", 0.8303, 0.8063, 0.9337], ["O", 0.8503, 0.2032, 0.6215], ["O", 0.8242, 0.7836, 0.8858], ["O", 0.0852, 0.3987, 0.8636], ["O", 0.8375, 0.0861, 0.7299], ["Ta", 0.9994, 0.6428, 0.6437], ["O", 0.2439, 0.1017, 0.8242], ["Ta", 0.2543, 0.0665, 0.7094], ["O", 0.1467, 0.8229, 0.6213], ["Ta", 0.2553, 0.4393, 0.8883], ["O", 0.6642, 0.9848, 0.8065], ["O", 0.7428, 0.8913, 0.6751], ["O", 0.0056, 0.5116, 0.6198], ["O", 0.867, 0.3897, 0.7374], ["Ta", 0.7976, 0.4839, 0.9361], ["Ca", 0.1204, 0.9959, 0.6429], ["O", 0.1647, 0.2875, 0.9628], ["O", 0.9734, 0.654, 0.9194], ["O", 0.2496, 0.9501, 0.7353], ["Ca", 0.0439, 0.5271, 0.7028], ["O", 0.8774, 0.5286, 0.6734], ["Ca", 0.3409, 0.8628, 0.6468], ["O", 0.9019, 0.9619, 0.7911], ["O", 0.3471, 0.4906, 0.9237], ["O", 0.9518, 0.7892, 0.6666], ["O", 0.3632, 0.6995, 0.6209], ["O", 0.1665, 0.1187, 0.7724], ["Ta", 0.0852, 0.1099, 0.8068], ["O", 0.6289, 0.239, 0.7658], ["O", 0.6874, 0.8541, 0.8519], ["O", 0.6981, 0.5013, 0.7224], ["Ta", 0.0063, 0.1588, 0.943], ["O", 0.3307, 0.677, 0.9605], ["O", 0.5885, 0.7288, 0.9136], ["Ta", 0.9944, 0.2408, 0.6492], ["O", 0.8152, 0.4593, 0.7978], ["O", 0.9309, 0.956, 0.618], ["Ca", 0.3079, 0.3425, 0.7562], ["O", 0.6632, 0.4636, 0.9103], ["O", 0.9888, 0.9965, 0.9626], ["Ca", 0.9667, 0.3888, 0.8227], ["O", 0.2845, 0.0121, 0.675], ["O", 0.2951, 0.882, 0.8413], ["O", 0.4536, 0.5247, 0.7228], ["O", 0.0326, 0.1097, 0.667], ["O", 0.9929, 0.6892, 0.7199], ["O", 0.658, 0.5916, 0.6772], ["Ta", 0.7175, 0.4383, 0.7615], ["O", 0.1057, 0.2806, 0.8089], ["O", 0.1459, 0.316, 0.6211], ["O", 0.8156, 0.634, 0.9617]]}, "definitions": "The barrier for holes is the channel's valence edge less the insulator's, and that for electrons is the insulator's conduction edge less the channel's. By our own rule, the glass's valence edge passes over one filled level for every 20 anions, which in oxides usually puts it 0.2 to 0.7 eV under the highest, and with nitrogen can put it further. Its conduction edge passes over up to as many empty levels that are spread over fewer than ten atoms.", "run_times": ["r²SCAN and HSE06 on the channel's crystal (4 atoms): 11 s on 16 vCPUs (Intel Xeon).", "melt, quench and vibrations of the glass with PET-MAD, 6 runs (107 atoms): 1,321 to 2,047 s each on 4 vCPUs (AMD EPYC).", "r²SCAN relaxation of the glass in the DFT code, 6 runs (107 atoms): 217 to 996 s each on 16 vCPUs (AMD EPYC, Intel Xeon).", "levels of the glass in the DFT code, once with HSE06 and twice with dielectric-dependent PBE0, 6 runs (107 atoms): 280 to 1,540 s each on 16 vCPUs (AMD EPYC, Intel Xeon).", "melt and quench of the insulator on the channel with PET-MAD, 10 runs (284 atoms): 825 to 2,512 s each on 16 vCPUs (AMD EPYC, Intel Xeon).", "r²SCAN relaxation of the stack in the DFT code, 10 runs (374 atoms): 382 to 1,075 s each on 16 vCPUs (AMD EPYC, Intel Xeon)."]}